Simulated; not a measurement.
{"formula": "Na3SrEu2BiSb2", "space_group": "Amm2", "property": "orbital make-up of the electronic states", "method": {"name": "r²SCAN+rVV10, with Löwdin's projections of the states", "program": "our DFT code", "known_error": "In our tests on 61 crystals, our DFT code and VASP agreed within 0.05 eV on a centre and 1 point on a share nine times in ten, but another choice of orbitals often changes a share by 10 to 60% of itself, and typically moves a centre by 0.1 eV, or by 0.3 for an early metal's d and 0.7 for a metal's p."}, "notes": ["Our DFT code projects the states on free atoms' orbitals, made orthogonal by Löwdin's method, and our own script averages over energy, so counts and shares are approximate.", "A shell's centre is the mean energy of the middle 80% of its filled states, over all its element's atoms, and its marks are the means around their 10% and 90% points. Its count includes its share of the bonds, so a formally empty shell has one too.", "Energies are from the valence-band top, and states are counted down to −12 eV, or −17 for Eu 5d, Bi 6s, Bi 6p, Sb 5s and Sb 5p. A shell may have gaps between its marks, so its centre is a mean and needn't be a level. Weight in a distant band can pull a mark far out, and the centre too.", "The shares of the highest filled and the lowest empty state are means over any states that are degenerate with them. Those within 0.3 eV can differ, since a flatter band nearby can outweigh that state.", "The rest of the states lies in shells that aren't named, such as most elements' outer s, or in no orbital, as between the atoms. Most metals' empty p shells aren't projected on, so their neighbours' counts and shares take in part of that weight.", "The empty d shell of Sr is projected on for the shares, and not for the counts.", "The d shells of Sr and Eu are wide enough to take in part of the neighbours' states, so their weight in the filled states can be too high.", "These states are calculated without spin–orbit coupling, which would split Bi 6p, Eu 4f and Sb 5p, and could mix or swap the make-up of the band edges.", "The remaining notes are on the crystal's structure and ground state.", "r²SCAN can make the volume of a compound of divalent Eu 5% too small.", "r²SCAN puts europium's filled 4f states too high, so the real gap may be much wider than r²SCAN's.", "The ground state's two gaps alone don't show whether spin–orbit coupling has inverted the bands.", "With spin–orbit coupling a gap in r²SCAN+rVV10 is usually too narrow, unless the bands are inverted, so it needn't be nearer the real one than the gap without.", "r²SCAN+rVV10 can choose the wrong magnetic order, or give one to a crystal that really has none."], "caution": "The crystal's structure or ground state is in some doubt; see the notes after the results.", "values": {"filled_shells": {"Eu 5d": {"electrons_per_atom": 1.4, "centre_eV": null, "lower_mark_eV": null, "upper_mark_eV": -1.3}, "Eu 4f": {"electrons_per_atom": 7.0, "centre_eV": -0.2, "lower_mark_eV": -0.3, "upper_mark_eV": -0.1}, "Bi 6s": {"electrons_per_atom": 1.7, "centre_eV": -10.71, "lower_mark_eV": -10.8, "upper_mark_eV": -10.3}, "Bi 6p": {"electrons_per_atom": 4.5, "centre_eV": -2.1, "lower_mark_eV": -3.2, "upper_mark_eV": -1.3}, "Sb 5s": {"electrons_per_atom": 1.6, "centre_eV": -9.02, "lower_mark_eV": -9.3, "upper_mark_eV": -8.5}, "Sb 5p": {"electrons_per_atom": 4.4, "centre_eV": -2.13, "lower_mark_eV": -3.2, "upper_mark_eV": -1.4}}, "shares_within_0.3_eV_of_the_valence_band_top_percent": {"Eu 4f": 98, "Eu 5d": 1, "Sb 5p": 1}, "shares_within_0.3_eV_of_the_conduction_band_bottom_percent": {"Eu 5d": 65, "Sr 4d": 14, "Eu 4f": 4, "Sb 5p": 3, "Sb 5s": 1, "Bi 6p": 1, "the rest": 10}, "shares_of_the_highest_filled_state_percent": {"Eu 4f": 85, "Sb 5p": 11, "Eu 5d": 2, "Sr 4d": 1, "the rest": 1}, "shares_of_the_lowest_empty_state_percent": {"Eu 5d": 62, "Sr 4d": 16, "Sb 5s": 3, "Eu 4f": 2, "Bi 6s": 1, "Bi 6p": 1, "the rest": 15}}, "structure": {"cell": {"a": 4.834, "b": 14.19, "c": 8.126}, "sites": [["Na", "2a", 0, 0, 0], ["Na", "4d", 0, 0.122, 0.3667], ["Sr", "2b", 0.5, 0, 0.6695], ["Eu", "4e", 0.5, 0.2109, 0.0356], ["Bi", "2b", 0.5, 0, 0.2408], ["Sb", "4d", 0, 0.1686, 0.7465]], "relaxed_in": "r²SCAN+rVV10", "starting_structure": "a calculated one from the Open Quantum Materials Database"}, "ground_state": {"method": "r²SCAN+rVV10", "program": "our DFT code", "energy_above_hull_meV_per_atom": 3, "magnetic_order": "antiferromagnetic", "kind_of_order_is_decided_in_this_method": false}, "notes_on_the_results": {"notes": ["Part of Eu 5d lies far down, among the s bands, which pull its lower mark down to −8.9 eV, and can pull its centre too, which comes out at −2.85 eV, so neither is given as a value.", "The remaining notes are on the crystal's structure and ground state.", "The magnetic order is undecided, since the lowest states are too close to rank with confidence."]}, "run_times": {"this_property": ["Our DFT code, r²SCAN+rVV10 single point with density of states, 2 runs (18 atoms, 72 k-points, 336-point k-mesh for the density of states, spin-polarised): 3.2 to 4.4 min each on 16 vCPUs (Intel Xeon).", "Of these, the runs added for the analysis of the shells (methods run: r²SCAN+rVV10) used 70 vCPU-minutes.", "Of these, the runs added for the analysis of the band edges (methods run: r²SCAN+rVV10) used 51 vCPU-minutes.", "A calculation may also rest on runs that weren't added for it."]}}